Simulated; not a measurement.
{"formula": "Na(C2H5O2N)(NO3)", "space_group": "Cc", "property": "elastic stiffness", "method": {"name": "r²SCAN, from the stresses under strains of about 1% with the atoms relaxed, at 0 K", "program": "dft", "known_error": "In our tests of r²SCAN on semiconductors and insulators without moments, the bulk modulus was typically 6% from the measured one (167 crystals), and the shear modulus 4%, mostly too high (57)."}, "notes": ["The constants are the independent ones, in Voigt's notation, with x along a and y in the plane of a and b.", "The first three moduli are a polycrystal's, as Hill's means of Reuss's and Voigt's bounds, and they give the sound speeds and the Debye temperature. The hydrostatic bulk modulus is a single crystal's, in the limit of zero pressure. The minimum conductivity is Cahill's estimate of what vibrations alone would carry in the same solid fully disordered, at high temperature, and isn't the crystal's.", "Cahill's estimate counts every atom, as if the stiff vibrations within a molecule carried heat like the rest, so it may be far too high.", "An elastically stable crystal can still have unstable vibrations.", "The remaining notes are on the crystal's structure and ground state.", "The gap in r²SCAN is typically 20 to 30% too narrow, by our tests."], "structure": {"cell": {"a": 14.257, "b": 5.23, "c": 9.041, "beta": 119.05}, "sites": [["Na", "4a", 0, 0.2454, 0], ["C", "4a", 0.2216, 0.3073, 0.7894], ["C", "4a", 0.2416, 0.4084, 0.2853], ["O", "4a", 0.0083, 0.0333, 0.277], ["O", "4a", 0.1835, 0.2959, 0.1479], ["O", "4a", 0.3158, 0.3088, 0.4169], ["O", "4a", 0.4831, 0.2378, 0.9551], ["O", "4a", 0.4901, 0.0542, 0.7456], ["N", "4a", 0.2855, 0.1978, 0.9607], ["N", "4a", 0.4938, 0.2529, 0.8253], ["H", "4a", 0.1369, 0.271, 0.7438], ["H", "4a", 0.2436, 0.2099, 0.7039], ["H", "4a", 0.2473, 0.2233, 0.0324], ["H", "4a", 0.2989, 0.0034, 0.9513], ["H", "4a", 0.3584, 0.2875, 1.0208]], "relaxed_in": "r²SCAN", "starting_structure": "a measured one from the Crystallography Open Database"}, "values": {"bulk_modulus_GPa": 23.4, "shear_modulus_GPa": 8.4, "young_modulus_GPa": 22.4, "poisson_ratio": 0.34, "elastically_stable": true, "elastic_constants_GPa": {"C11": 29.3, "C12": 20.5, "C13": 16.8, "C22": 59.5, "C23": 15.9, "C33": 27.4, "C44": 9.2, "C55": 7.0, "C66": 8.3, "C15": 2.1, "C25": -2.7, "C35": -0.9, "C46": 0.6}, "density_g_per_cm3": 1.8, "hydrostatic_bulk_modulus_GPa": 22.1, "bulk_modulus_bounds_GPa": [22.1, 24.7], "shear_modulus_bounds_GPa": [7.6, 9.1], "universal_anisotropy_index": 1.1, "bulk_over_shear_modulus": 2.8, "young_moduli_along_x_y_z_GPa": [15.3, 42.1, 16.9], "linear_compressibilities_along_x_y_z_per_TPa": [17.9, 4.49, 22.9], "longitudinal_sound_speed_km_per_s": 4.38, "transverse_sound_speed_km_per_s": 2.15, "mean_sound_speed_km_per_s": 2.42, "debye_temperature_K": 336, "minimum_lattice_thermal_conductivity_W_per_m_K": 1.1}, "ground_state": {"method": "r²SCAN", "program": "dft", "energy_above_hull_meV_per_atom": 343, "magnetic_order": "none"}, "run_times": {"this_property": ["r²SCAN relaxation in a fixed cell for the elastic constants, 9 runs (30 atoms, 72 k-points): from 17 s (7 steps) to 53 s (11 steps) on 16 vCPUs (AMD EPYC), summing to 4.2 min."]}}